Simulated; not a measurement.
{"formula": "La2MgZnS5", "space_group": "Cmc2_1", "property": "surface energy and band edges", "of": {"face": "(1 0 0)", "termination": "La2MgZnS5, with La2MgZnS5 at 1.98 Å beneath it as cut"}, "method": {"name": "r²SCAN on a slab, with HSE06 for the band edges that are marked so", "program": "dft", "known_error": "In our tests on ten faces, ionisation energies were on average 0.4 eV off in HSE06 and 0.8 in r²SCAN, and up to 1.1 and 1.7 too low (MgO), and seven faces' affinities 0.3 and 0.4 eV off on average, and up to 0.9 and 1.2; the surface energy is untested."}, "notes": ["The band edges are the crystal's own, and leave out the face's states in the gap.", "The cut breaks 12.3 La–S (2.90 to 3.07 Å), 4.1 Mg–S (2.64 to 2.67 Å) and 2.0 Zn–S (2.30 Å) bonds per nm², for the two new faces together.", "The slab is bare and stoichiometric. A learned potential (PET-OMat) chose its cut and starting positions, from which r²SCAN relaxed it, with its middle held. A reconstruction may have been missed.", "The remaining notes are on the crystal's structure and ground state.", "The gap in r²SCAN is typically 20 to 30% too narrow, by our tests."], "structure": {"cell": {"a": 3.962, "b": 16.786, "c": 11.634}, "sites": [["La", "4a", 0, 0.1153, 0], ["La", "4a", 0, 0.1325, 0.3841], ["Mg", "4a", 0, 0.2045, 0.6759], ["Zn", "4a", 0, 0.4448, 0.2333], ["S", "4a", 0, 0.0493, 0.6332], ["S", "4a", 0, 0.2888, 0.0263], ["S", "4a", 0, 0.3123, 0.3279], ["S", "4a", 0, 0.3547, 0.687], ["S", "4a", 0, 0.4968, 0.9119]], "relaxed_in": "r²SCAN", "starting_structure": "a calculated one from the Alexandria database", "slab": {"atoms": 162, "thickness_A": 17.8, "surface_cell": {"a": 11.63, "b": 16.79, "gamma": 90.0}}}, "values": {"surface_energy_J_per_m2": 1.07, "ionisation_energy_eV": 5.1, "electron_affinity_eV": 3.54, "ionisation_energy_hse06_eV": 5.43, "electron_affinity_hse06_eV": 3.41, "gap_at_face_eV": 1.38, "empty_surface_states_below_conduction_bottom_eV": 0.19, "tensile_surface_stress_averaged_over_directions_N_per_m": -0.2, "outer_atoms_move_out_from_slab_middle_A": {"S": {"least": -0.1, "greatest": 0.25}, "La": -0.24, "Mg": -0.51, "Zn": -0.29}}, "ground_state": {"method": "r²SCAN", "program": "dft", "energy_above_hull_meV_per_atom": 15, "magnetic_order": "none"}, "run_times": {"this_property": ["The learned potential PET-OMat, first guess at the structure, which DFT may not use (18 atoms): 9 s on 4 vCPUs (Intel Xeon).", "The learned potential PET-OMat, screening and relaxations of candidate slabs, 4 runs (at most 128 atoms): from 46 s (1 face) to 6.8 min (14 faces) on 16 vCPUs, summing to 11 min.", "r²SCAN relaxation in a fixed cell, 6 runs (cell with vacuum): from 21 s (36 atoms, 10 k-points, 4 steps) to 1.9 min (162 atoms, 2 k-points, 8 steps) on 16 vCPUs, summing to 4.8 min.", "r²SCAN single point, 7 runs: from 14 s (18 atoms, 36 k-points) to 36 s (18 atoms, 48 k-points) on 4 vCPUs, summing to 2.9 min.", "r²SCAN single point, 20 runs: from 10 s (36 atoms, 3×3×3 k-mesh) to 8.0 min (72 atoms, 49 k-points, cell with vacuum) on 16 vCPUs, summing to 35 min.", "r²SCAN single point with band energies, 3 runs (cell with vacuum): from 73 s (54 atoms, 12 k-points, bands at 21 k-points) to 7.5 min (162 atoms, 4 k-points, bands at 12 k-points) on 16 vCPUs, summing to 11 min.", "r²SCAN single point with band energies, 2 runs (18 atoms, bands at 1 k-point): 8 s (20 k-points) and 9 s (24 k-points) on 4 vCPUs (AMD EPYC).", "HSE06 single point with band energies (18 atoms, 24 k-points, bands at 1 k-point): 24 s on 16 vCPUs (AMD EPYC).", "HSE06 single point, 3 runs (cell with vacuum): from 77 s (36 atoms, 8 k-points) to 3.3 min (108 atoms, 2 k-points) on 16 vCPUs, summing to 7.3 min.", "Together these used 19 vCPU-hours.", "These runs were for 7 cuts of its faces together."]}}